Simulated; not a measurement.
{"formula": "La6CoPd2", "space_group": "P2_1/c", "property": "a calculation that gave no result", "of": {"calculation": "the spins' linear response", "settings": {"transition": "Curie", "functional": "r2SCAN"}}, "method": {"name": "the spins' linear response, for the crystal as relaxed in r²SCAN", "program": "dft"}, "notes": ["The remaining notes are on the crystal's structure and ground state.", "r²SCAN puts the magnetic metals Cr, Fe and Co too low in energy beside many of their compounds, so one that has been made can seem unstable, most of all where that element is among its competing phases."], "caution": "The crystal's structure or ground state is in some doubt; see the notes after the results.", "structure": {"cell": {"a": 6.89, "b": 7.539, "c": 12.288, "beta": 120.7}, "sites": [["La", "4e", 0.1029, 0.0414, 0.2501], ["La", "4e", 0.2439, 0.68, 0.0707], ["La", "4e", 0.3694, 0.1757, 0.0613], ["Co", "2a", 0, 0, 0], ["Pd", "4e", 0.3234, 0.1117, 0.7703]], "relaxed_in": "r²SCAN", "starting_structure": "a calculated one from the Alexandria database"}, "ground_state": {"method": "r²SCAN", "program": "dft", "energy_above_hull_meV_per_atom": 38, "magnetic_order": "ferromagnetic", "kind_of_order_is_decided_in_this_method": false}, "notes_on_the_results": {"notes": ["The calculation in r²SCAN gave no ordering temperature. The response couldn't be completed, as happens where a moment dies on the finer mesh or the state is unstable, so there are no values.", "The remaining notes are on the crystal's structure and ground state.", "The magnetic order is undecided, since a rougher run with opposed spins, which are slight within the atomic spheres, ended near or below parallel spins and wasn't followed up. DFT often gives a metal weak moments that the real one lacks, so this one's may not be real."]}, "run_times": {"this_calculation": ["r²SCAN single point (18 atoms, 36 k-points, spin-polarised, light settings): 26 s on 16 vCPUs (AMD EPYC).", "r²SCAN single point with exchange couplings, stopped by an error (18 atoms, 168 k-points, spin-polarised): 4.7 min on 16 vCPUs (AMD EPYC).", "Together these used 82 vCPU-minutes."]}}